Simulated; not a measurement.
{"formula": "V2MoO8", "space_group": "Cmm2", "property": "large polarons", "method": {"name": "r²SCAN+rVV10, by Fröhlich's model and Feynman's solution of it, from the band masses, the Born charges and the vibrations at Γ, with the response to a field in r²SCAN", "program": "dft", "known_error": "In our tests on six simple semiconductors and halides, the electrons' coupling lay within 20% of the value that follows from measurements in five (listed by Devreese, arXiv:cond-mat/0004497) and was half of it in CuCl (whose measured phonon we took from memory), and holes, edges of d or f bands and compounds of Pb, Bi or Po weren't tested."}, "notes": ["Masses are in electron masses, at the polar phonons' energy from each band edge, and α is the Fröhlich coupling. The model leaves out short-range forces, which can trap a carrier whatever its α.", "Here k is in the reciprocal vectors of the cell that is given.", "The remaining notes are on the crystal's structure and ground state.", "A real form can lie above another if it is made at high pressure or temperature. DFT can also misrank two forms, as r²SCAN puts rutile above anatase, and hcp Co above bcc.", "The gap in r²SCAN+rVV10 is typically 20 to 30% too narrow, by our tests."], "caution": "Some of these results are doubtful; see the notes after them.", "values": {"electron_frohlich_coupling": null, "electron_polaron_binding_meV": null, "electron_polaron_mass_m_e": null, "hole_frohlich_coupling": null, "hole_polaron_binding_meV": null, "hole_polaron_mass_m_e": null, "mean_longitudinal_polar_phonon_meV": null}, "structure": {"cell": {"a": 3.64, "b": 19.148, "c": 4.061}, "sites": [["V", "4e", 0, 0.1878, 0], ["Mo", "2a", 0, 0, 0.0236], ["O", "2a", 0, 0, 0.6059], ["O", "2b", 0, 0.5, 0.1215], ["O", "4e", 0, 0.0978, 0.0991], ["O", "4e", 0, 0.1869, 0.6099], ["O", "4e", 0, 0.291, 0.0839]], "relaxed_in": "r²SCAN+rVV10", "starting_structure": "a calculated one from the Materials Project"}, "ground_state": {"method": "r²SCAN+rVV10", "program": "dft", "energy_above_hull_meV_per_atom": 44, "magnetic_order": "none"}, "notes_on_the_results": {"notes": ["A vibration at Γ is imaginary, at 139i cm⁻¹, so the crystal would distort. That vibration's kinetic energy is 57% Mo and 39% O.", "ε∞ is 5.85. What follows is for the undistorted crystal, and leaves out any vibration that stays imaginary with the long wave's own field. By the others, 1/ε∞ − 1/ε₀, as a mean over directions, is 0.161. The longitudinal polar modes that screen most lie between 31 and 128 meV. One mean stands for them only roughly. Of all this, only ε∞ counts as a value.", "Electrons, at Γ: the conductivity mass is 1.1, and α uses ⟨√m⟩² = 1.4. Summed over the polar modes, α is 2.75, and with a mean phonon of 74 meV the length √(ħ/2mω) is 6.0 Å. The polaron is bound by 210 meV, and its mass is 2.4. With the band's anisotropy, the coupling is taken to add to the polaron's mass as α = 3.61 would in a round band. By direction and band, the masses run from about 0.48 to 4.1 or more, so one mass stands for them only roughly. None of these numbers for the electrons counts as a value, since the crystal would distort.", "Holes, at a point near k = (0.47, 0.03, 0.5): their bands are flat in some direction, so they have no mass, and the model doesn't apply.", "With so narrow a calculated gap, ε∞ and a light band's mass can be far off, and the polarons' values with them.", "The remaining notes are on the crystal's structure and ground state.", "Another structure of this formula, one from the Materials Project in space group Cm, lies 17 meV per atom below the crystal."]}, "run_times": {"this_property": ["r²SCAN+rVV10 finite-difference Γ-point phonons with their ground state (11 atoms, 100 k-points): 6.2 min on 16 vCPUs (AMD EPYC).", "r²SCAN DFPT permittivity and Born charges with their ground state (11 atoms, 100 k-points, 120-point k-mesh for the field's response in a reduced basis): 1.8 min on 16 vCPUs (Intel Xeon).", "r²SCAN+rVV10 single point with band energies, 4 runs (11 atoms, 80 k-points): from 7 s (bands at 6 k-points) to 11 s (bands at 56 k-points) on 4 vCPUs (AMD EPYC), summing to 33 s.", "r²SCAN+rVV10 single point with band energies (11 atoms, 80 k-points, bands at 197 k-points): 7 s on 16 vCPUs (AMD EPYC).", "Together these used 2.2 vCPU-hours."]}}